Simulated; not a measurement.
{"formula": "GeSe2", "space_group": "P2_1/c", "property": "point defect", "of": {"defect": "F on Se's site", "site": ["Se", "4e", 0.2296, 0.116, 0.9019]}, "method": {"name": "r²SCAN+rVV10 supercell at one k-point, searched from several starting structures in PBEsol, corrected for its size, and set against HSE06's band edges, with the energies of the states that are stable or nearly so from a larger supercell of 192 atoms", "program": "VASP 6.6.1, with our DFT code for the band edges and the permittivity, and pydefect 0.10.1 for the correction", "known_error": "Twenty donors' levels were 0.15 eV from measured ones on average, but the seven deeper than 0.1 eV were 0.4 off and the worst 1.4, and localised holes were up to 0.8 eV too deep; formation energies were 0.5 eV off for Schottky and Frenkel pairs, nearly all in halides, and a like calculation of neutral oxygen vacancies was 0.8 eV off; those tests had no larger supercell."}, "notes": ["The remaining notes are on the crystal's structure and ground state.", "A real form can lie above another if it is made at high pressure or temperature. DFT can also misrank two forms, as r²SCAN puts rutile above anatase, and hcp Co above bcc.", "The gap in r²SCAN+rVV10 is typically 20 to 30% too narrow, by our tests."], "caution": "Some of these results are doubtful; see the notes after them.", "values": {"host_band_gap_eV": 2.44, "stable_charges": [1, 0, -1], "transition_levels": [{"charges": "+1/0", "above_valence_band_eV": null, "below_conduction_band_eV": null}, {"charges": "0/-1", "above_valence_band_eV": 1.34, "below_conduction_band_eV": 1.09, "kind": "hole localised at the defect"}], "formation_energy_with_fermi_level_at_valence_band_top_eV": {"+1": 0.03, "0": 0.99, "-1": 2.34}, "formation_energy_with_fermi_level_in_mid_gap_eV": 0.99, "growth_for_these_energies": {"favours_the_defect": "most", "chemical_potentials_from_elements_at_0_K_eV": {"F": -3.3, "Se": -0.39}, "in_equilibrium_with": ["solid GeSe from Alexandria", "solid Ge₃F₈ from the Materials Project"]}, "unpaired_electrons": {"+1": 0, "0": 1, "-1": 0}}, "structure": {"cell": {"a": 7.035, "b": 16.937, "c": 11.844, "beta": 90.84}, "sites": [["Ge", "4e", 0.1708, 0.1492, 0.2772], ["Ge", "4e", 0.1592, 0.5005, 0.2994], ["Ge", "4e", 0.342, 0.1537, 0.7216], ["Ge", "4e", 0.326, 0.6903, 0.2269], ["Se", "4e", 0.0824, 0.6605, 0.0948], ["Se", "4e", 0.1585, 0.2449, 0.1334], ["Se", "4e", 0.174, 0.0223, 0.1927], ["Se", "4e", 0.2296, 0.116, 0.9019], ["Se", "4e", 0.2774, 0.0358, 0.6195], ["Se", "4e", 0.326, 0.6775, 0.791], ["Se", "4e", 0.3278, 0.6071, 0.3863], ["Se", "4e", 0.4259, 0.1705, 0.4034]], "relaxed_in": "r²SCAN+rVV10", "starting_structure": "a calculated one from the Materials Project"}, "ground_state": {"method": "r²SCAN+rVV10", "program": "our DFT code", "energy_above_hull_meV_per_atom": 9, "magnetic_order": "none"}, "notes_on_the_results": {"notes": ["Charges from +1 to −1 were calculated, in a supercell of 96 atoms whose images lie 13.7 Å apart. There, at one mean-value k-point, away from Γ, VASP relaxed 27 defect structures with PBEsol, and then, with r²SCAN+rVV10, the best at each charge that the defect held. A relaxation stops, often at its first step in the second functional, once it is predicted to gain under 4 meV more in the first or 8 meV in the second, and that gain is counted. One that runs out of steps may have up to 50 meV left. The size correction (after Kumagai and Oba) uses a static permittivity of 5.4 to 9.5 by axis. Each of three sites of Se had its own search through the charges. The numbers here are for the site Se4, on which the defect costs least in PBEsol at a charge of +1. Of the eight sites that Se has, only three were calculated.", "Aligned by the mean electrostatic potential, HSE06's valence-band top lies 0.29 eV below r²SCAN+rVV10's, and its conduction-band bottom 0.29 eV above r²SCAN+rVV10's, whose gap is 1.86 eV with the supercell's settings. Unless it is said below, a deep level stays put while those edges move, so its depth changes by that edge's shift.", "With r²SCAN+rVV10, VASP also relaxed the states that are stable or nearly so in a larger supercell, of 192 atoms whose images lie 18.3 Å apart, and corrected them likewise. That changed their energies by −0.05 eV at +1, −0.01 eV at 0, +0.03 eV at 0 with the hole trapped and −0.03 eV at −1. The results include those changes, while the structures, the relaxation that follows a capture and any other state's energy are the first cell's. Counting from the valence-band top, the first cell alone gave (+1/0) unsettled at 0.88 eV; (0/−1) at 1.41 eV.", "The level (+1/0) isn't settled, since if the localised hole comes out too deep, it comes out too near the valence band. The crossing (+1/−1) doesn't depend on that, and lies 1.15 eV above the valence-band top. At the level (0/−1) the hole is localised on and around one Ge (one with 3 Se neighbours). Its energy is taken from the orbital that it empties, in the distorted cell with that orbital filled, since r²SCAN would spread it out, and moves with the valence-band top from r²SCAN to HSE06.", "At a charge of +1, it has 2 Ge at 1.84 to 2.39 Å, where Se had 2 Ge at 2.37 Å, and lies 1.1 Å off the site, and one Ge atom has moved 0.9 Å away from the defect's site. At a charge of −1, it has 1 Ge at 1.78 Å, where Se had 2 Ge at 2.37 Å (of which 1 Ge is now 2.87 Å away), and lies 1.2 Å off the site, and one Ge atom has moved 0.8 Å towards the defect's site. At a charge of 0 the defect has the localised hole. 38% of its orbital is on one Ge, with 46% in all on three Se nearby. The Ge's 3 bonds to Se, of 2.55 Å, shorten by 0.13 Å. The Ge moves 0.40 Å relative to those neighbours.", "The following capture's numbers are only for information, and aren't settled, since the carrier is loosely trapped, and in GaN such a one's emission came out 0.8 eV too low. At a charge of 0 the defect can capture an electron from the conduction-band bottom, which frees 1.09 eV. The atoms then move, by 6.3 amu^½ Å in mass-weighted distance, and give 0.58 eV to phonons, so the emission peaks at 0.52 eV. Of that relaxation, 0.06 eV is the correction for the cell's size, mostly for the ions' polarisation beyond it. The motion and its forces are only those within the cell. By the forces that set off that motion, the phonons' mean energy is 25 meV, and so the Huang–Rhys factor is 23. That makes the band 0.28 eV wide at half its height in the cold, and 0.42 eV at 300 K. The two states' parabolas cross 0.12 eV up, which is the classical barrier to capture without light. Any error in HSE06's gap passes into these energies.", "The levels on the other sites are only for information, and are from r²SCAN+rVV10's energies in the first supercell, counted from HSE06's valence-band top. On Se3 it costs 0.34 eV more in mid-gap, and has (+1/0) at 1.12 eV; (0/−1) at 1.29 eV. On Se8 it costs 0.43 eV more in mid-gap, and has (+1/0) at 1.11 eV; (0/−1) at 1.30 eV.", "These numbers aren't settled, and are only for information. Counted from the valence-band top, the runs put the level (+1/0) at 0.96 eV.", "F₂ is taken as no richer than at 1000 K and 1 bar, and all else is at 0 K. With the Fermi level less than 0.10 eV below the conduction-band bottom its energy is below zero, so it would form until it had pushed the Fermi level back.", "In GaN, two holes that spread as far over their neighbours as this one still came out about 0.2 eV too deep in the larger supercell. The charge 0 is stable by only 0.19 eV, which is within this method's error, so it may not be stable at all. Only the nearest neighbours are listed, so longer bonds may be left out. An element's sites are numbered in the order in which the structure lists them. HSE06 often makes so wide a gap too narrow, by a few tenths of an eV or, in the widest, by over 2 eV, so levels may lie further from one edge or both than is given, and one just inside the true gap may be missed. The edges' error also passes into the formation energies of charged states, and of those with a shallow or localised carrier.", "The remaining notes are on the crystal's structure and ground state.", "The crystal lies 9 meV per atom above another structure of this formula, one from the Materials Project in space group I-42d, whose strongest bonds, judged by their lengths, form a three-dimensional network."]}, "run_times": {"this_property": ["Our DFT code, r²SCAN single point (48 atoms, 8 k-points): 43 s on 4 vCPUs (AMD EPYC 9R45).", "Our DFT code, r²SCAN single point (48 atoms, 36 k-points): 36 s on 16 vCPUs (AMD EPYC).", "Our DFT code, r²SCAN single point with band energies, 4 runs (48 atoms): from 37 s (8 k-points, bands at 10 k-points) to 62 s (8 k-points, bands at 27 k-points) on 16 vCPUs (Intel Xeon), summing to 3.1 min.", "Our DFT code, HSE06 single point with band energies (48 atoms, 4 k-points, bands at 2 k-points): 50 min on 32 vCPUs (AMD EPYC).", "Our DFT code, r²SCAN DFPT Γ-point phonons, permittivity and Born charges with their ground state (48 atoms, 12 k-points, 30-point k-mesh for the density and further k-points of its own for the field's response): 30 min on 16 vCPUs (Intel Xeon).", "pydefect, finite-size charge corrections, 31 runs: 2 to 6 s each on 4 vCPUs, summing to 76 s.", "Its runs, timed or not, include those on the perfect crystal, and any on an element, but not those behind its hull of competing phases."]}}